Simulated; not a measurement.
{"formula": "Bi2CuMnS5", "space_group": "Cmc2_1", "property": "magnetic ground state among collinear orders", "method": {"name": "r²SCAN", "program": "dft", "known_error": "On metals of V to Ni other than oxides and halides in our tests, it told rightly whether a magnet has a net moment or is an antiferromagnet in 82 of 96, made strong magnets' net moments 14% too large on average, and gave moments to 13 of 22 that have no magnetic order. Its competing phases and elements may have used any of our builds. Put on one zero, their energies agreed within 0.13 meV per atom in nine of ten, but about one magnetic run in fifty ended in another state."}, "notes": ["The moments are spins alone, and a site's is that within a sphere whose radius is about 0.4 of its atom's shortest bond.", "A label such as S1 counts that element's sites, in the structure's order.", "The values with spin–orbit coupling rest on a further run, with no atom moved and the spins started along c. All the others leave it out.", "The polarisation is averaged over about 0.1 eV.", "Without a U, r²SCAN can turn an insulating sulfide or selenide with moments into a metal, as r²SCAN did GaV₄S₈ in our tests, though most such metals had no gap in HSE06 either.", "r²SCAN can give a metal moments that are too large, or that the real one lacks, and can choose the wrong order."], "caution": "Some of these results are doubtful; see the notes after them.", "structure": {"cell": {"a": 3.853, "b": 17.831, "c": 11.555}, "sites": [["Bi", "4a", 0, 0.0996, 0], ["Bi", "4a", 0, 0.1484, 0.4037], ["Cu", "4a", 0, 0.4256, 0.173], ["Mn", "4a", 0, 0.2007, 0.7315], ["S", "4a", 0, 0.0686, 0.7739], ["S", "4a", 0, 0.2921, 0.3791], ["S", "4a", 0, 0.3073, 0.0865], ["S", "4a", 0, 0.339, 0.738], ["S", "4a", 0, 0.4975, 0.0107]], "relaxed_in": "r²SCAN", "starting_structure": "a calculated one from the Alexandria database"}, "values": {"magnetic_order": "ferromagnetic", "kind_of_order_is_decided_in_this_method": true, "net_moment_μB_per_formula_unit": 4.0, "magnetisation_T": 0.23, "site_moments_μB": {"Cu": -0.11, "Mn": 3.87, "S1": -0.08}, "spin_polarisation_at_fermi_level_percent": 100, "whole_band_gap_of_the_insulating_spin_eV": 1.45, "with_spin_orbit": {"sizes_of_spin_moments_μB": {"Mn": 3.85}, "net_spin_moment_μB_per_formula_unit": 3.98}, "without_it_on_the_same_k_points": {"sizes_of_spin_moments_μB": {"Mn": 3.87}, "net_spin_moment_μB_per_formula_unit": 4.0}, "list_of_orders": [{"order": "parallel spins", "energy_meV_per_magnetic_atom": 0}, {"order": "spins opposed in none of the Mn–Mn pairs at 3.85 Å, none at 6.34 Å and all at 9.12 Å", "energy_meV_per_magnetic_atom": 7.2}, {"order": "spins opposed in none of the Mn–Mn pairs at 3.85 Å, 1/4 at 6.34 Å and all at 9.12 Å", "energy_meV_per_magnetic_atom": 13.8}, {"order": "spins opposed in none of the Mn–Mn pairs at 3.85 Å, half at 6.34 Å and none at 9.12 Å", "energy_meV_per_magnetic_atom": 19.0}, {"order": "spins opposed in all of the Mn–Mn pairs at 3.85 Å, half at 6.34 Å and half at 9.12 Å", "energy_meV_per_magnetic_atom": 46}]}, "ground_state": {"method": "r²SCAN", "program": "dft", "energy_above_hull_meV_per_atom": 60}, "notes_on_the_results": {"notes": ["By their coarse meshes of k-points, the list's energies can be several meV off.", "This is the lowest state found from eight collinear starts. The list's distances and energies, per Mn, are from rougher runs with fewer k-points, on the structure relaxed from parallel spins. With the full k-points, and relaxed only where that promised a gain, the best other state lies 8.1 meV per Mn higher. The list leaves out further states, from +19.3 up.", "It is a half-metal, with its gap in the minority spin."]}}